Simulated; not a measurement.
{"formula": "YScIr", "space_group": "Pnma", "property": "relaxed structure and formation energy", "method": {"name": "r²SCAN", "program": "dft", "known_error": "On alloys and other crystals with few anions or none in our tests, it missed measured formation enthalpies by 0.05 eV per atom and volumes by 1.5% on average. Its competing phases and elements may have used any of our builds. Put on one zero, their energies agreed within 0.13 meV per atom in nine of ten, but about one magnetic run in fifty ended in another state."}, "notes": ["A learned potential took the relaxation's first steps, and DFT finished it. No distortion of lower symmetry was looked for, except any that an order of spins or orbitals brings, so the crystal may be unstable against one.", "The values with spin–orbit coupling rest on a further run, with no atom moved. All the others leave it out.", "The hull is built from a list of measured and predicted phases of these elements, in the same method. Most of those were relaxed by a learned potential and then loosely by DFT, which in a few left the potential's cell as it was.", "In our tests the cohesive energies of 22 transition metals missed by 0.4 eV per atom on average, and a compound carries its elements' errors in proportion.", "The states at the Fermi level are averaged over about 0.1 eV.", "The formation energy is relative to hcp Y (ferromagnetic in r²SCAN, unlike the real metal; the moments lower that metal by about 40 meV per Y atom), hcp Sc (ferromagnetic in r²SCAN, unlike the real metal; the moments lower that metal by about 40 meV per Sc atom) and fcc Ir."], "caution": "Some of these results are doubtful; see the notes after them.", "structure": {"cell": {"a": 7.097, "b": 4.211, "c": 8.822}, "sites": [["Y", "4c", 0.0127, 0.25, 0.1732], ["Sc", "4c", 0.1414, 0.25, 0.5642], ["Ir", "4c", 0.263, 0.25, 0.8955]], "relaxed_in": "r²SCAN", "before_relaxation": {"source": "a guess, made by putting other elements into another crystal's structure, and relaxing or resizing it with learned potentials", "space_group": "Pnma", "cell": {"a": 7.057, "b": 4.379, "c": 8.471}, "sites": [["Y", "4c", 0.0198, 0.25, 0.1763], ["Sc", "4c", 0.1432, 0.25, 0.5691], ["Ir", "4c", 0.2628, 0.25, 0.8953]]}}, "values": {"formation_energy_eV_per_atom": -0.846, "energy_above_hull_meV_per_atom": 0, "cohesive_energy_eV_per_atom": 5.94, "band_gap_eV": 0.0, "states_at_fermi_level_per_eV_per_atom": 0.77, "unenhanced_sommerfeld_coefficient_mJ_per_K2_per_mol_of_atoms": 1.81, "density_g_per_cm3": 8.21, "volume_Å3_per_atom": 21.97, "magnetic_order": "none", "formation_energy_with_spin_orbit_eV_per_atom": -0.842, "band_gap_with_spin_orbit_eV": 0.0, "states_at_fermi_level_with_spin_orbit_per_eV_per_atom": 0.69, "dimensions_of_bonding": 3, "is_polar": false, "nearest_neighbours_Å": {"Sc–Ir": 2.67, "Y–Ir": 2.94}, "neighbours": {"Y": "5 Ir (2 at 2.94, 1 at 3.03 and 2 at 3.29 Å) and 6 Sc (2 at 3.32, 3 at 3.37 and 1 at 3.57 Å)", "Sc": "4 Ir (2 at 2.67, 1 at 2.71 and 1 at 3.05 Å), 2 Sc at 3.12 Å and 6 Y (2 at 3.32, 3 at 3.37 and 1 at 3.57 Å)", "Ir": "4 Sc (2 at 2.67, 1 at 2.71 and 1 at 3.05 Å) and 5 Y (2 at 2.94, 1 at 3.03 and 2 at 3.29 Å)"}, "shortest_distances_of_other_pairs_Å": {"Y–Y": 3.72}, "lowest_mixture_of_other_formulas": [{"formula": "Y7Ir3", "space_group": "Pnma", "share_of_atoms": 0.476, "formation_energy_eV_per_atom": -0.713, "structure_is_by_analogy": true}, {"formula": "Sc11Ir4", "space_group": "Fm-3m", "share_of_atoms": 0.306, "formation_energy_eV_per_atom": -0.746, "structure_is_from": "the Materials Project"}, {"formula": "ScIr", "space_group": "Pm-3m", "share_of_atoms": 0.218, "formation_energy_eV_per_atom": -1.122, "structure_is_from": "the Materials Project"}], "energy_above_that_mixture_meV_per_atom": -34}, "notes_on_the_results": {"notes": ["Learned potentials relaxed some other structures of this formula and put them higher, and DFT didn't calculate them, so one may still be lower.", "No lower state came from starting with parallel or opposed spins."]}, "run_times": {"relaxation_and_ground_state": ["The learned potential PET-MAD, first guess at the structure, which DFT may not use (12 atoms): 13 s on 4 vCPUs (AMD EPYC).", "r²SCAN single point, 9 runs (12 atoms): from 14 s (144 k-points, light settings) to 46 s (120 k-points, spin-polarised, light settings) on 4 vCPUs (AMD EPYC), summing to 3.8 min.", "r²SCAN single point, 3 runs (spin-polarised, light settings): from 12 s (12 atoms, 120 k-points) to 31 s (24 atoms, 72 k-points) on 16 vCPUs (AMD EPYC), summing to 68 s.", "r²SCAN relaxation (12 atoms, 144 k-points, 7 steps): 21 s on 16 vCPUs (AMD EPYC).", "r²SCAN single point with band energies (12 atoms, 168 k-points, bands at 186 k-points): 15 s on 16 vCPUs (AMD EPYC).", "r²SCAN single point with density of states (12 atoms, 72 k-points, 576-point k-mesh for the density of states): 10 s on 16 vCPUs (AMD EPYC).", "r²SCAN+SOC single point with density of states (12 atoms, 72 k-points, 576-point k-mesh for the density of states): 39 s on 16 vCPUs (AMD EPYC).", "Together these used 57 vCPU-minutes."]}}